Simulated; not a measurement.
{"formula": "CeNI", "space_group": "P4/nmm", "property": "band gap under pressure", "method": {"name": "r²SCAN+rVV10, from cells of slightly less and more volume with the shape and atoms relaxed, at 0 K", "program": "dft", "known_error": "In our tests of r²SCAN on nine mostly stiff crystals without moments, the gap's dE/d ln V was on average 1.0 eV from the measured one and its dE/dP 7 meV per GPa, though a soft crystal's error per GPa can be many times that."}, "notes": ["Its molecules, chains or layers are only weakly bound to one another, so the modulus, and any slope per GPa, is rough.", "The slopes leave out spin–orbit coupling, which can change them.", "The remaining notes are on the crystal's structure and ground state.", "The gap in r²SCAN+rVV10 is typically 20 to 30% too narrow, by our tests.", "With spin–orbit coupling a gap in r²SCAN+rVV10 is usually too narrow, so it needn't be nearer the real one than the gap without."], "caution": "Some of these results are doubtful; see the notes after them.", "structure": {"origin_choice": 2, "cell": {"a": 3.997, "c": 9.188}, "sites": [["Ce", "2c", 0.25, 0.25, 0.1205], ["N", "2a", 0.75, 0.25, 0], ["I", "2c", 0.25, 0.25, 0.6694]], "relaxed_in": "r²SCAN+rVV10", "starting_structure": "a calculated one from the Alexandria database"}, "values": {"gap_slope_with_pressure_meV_per_GPa": -4.7, "gap_slope_with_log_volume_eV": 0.13, "least_direct_gap_slope_with_log_volume_eV": 0.13, "hydrostatic_bulk_modulus_GPa": 27.8}, "ground_state": {"method": "r²SCAN+rVV10", "program": "dft", "energy_above_hull_meV_per_atom": 0, "band_gap_eV": 1.37, "band_gap_with_spin_orbit_eV": 1.08, "magnetic_order": "none"}, "notes_on_the_results": {"notes": ["With 2% less and more volume (steps of 0.02 in ln V), and the shape and atoms relaxed, the pressure changes by +0.62 and −0.49 GPa, which is a bulk modulus of 27.8 GPa. Each 1% of volume changes a by 0.08% and c by 0.83%.", "The r²SCAN+rVV10 gap changes by −3 meV when squeezed and by +3 meV when stretched, so dE/d ln V is 0.13 eV and dE/dP is −4.7 meV per GPa.", "The gap stays direct, so the least direct gap has nearly the same slope.", "A slope of under 1 eV in the volume is within the method's error, so even its sign is unsure."]}, "run_times": {"this_property": ["r²SCAN+rVV10 relaxation in a fixed cell, 5 runs (6 atoms, 256 k-points): from 17 s (1 step) to 26 s (4 steps) on 4 vCPUs (Intel Xeon), summing to 1.9 min.", "r²SCAN+rVV10 single point with band energies, 3 runs (6 atoms, 64 k-points): from 9 s (bands at 24 k-points) to 12 s (bands at 54 k-points) on 4 vCPUs (Intel Xeon), summing to 30 s.", "Together these used 9.4 vCPU-minutes."]}}